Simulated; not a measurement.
{"formula": "RbLi(BH4)2", "space_group": "Cmc2_1", "property": "electronic permittivity and Born charges", "method": {"name": "HSE06 perturbation theory, with the ions held, on the structure from r²SCAN", "program": "dft", "known_error": "In our tests of HSE06 on 19 crystals without moments, the electronic permittivity was typically 2% from the measured one, and at worst 35% too low."}, "notes": ["The indices and the reflectance, at normal incidence, hold well below the gap and above the vibrations, and the polarisability is by Clausius and Mossotti's relation. A single permittivity is a mean over directions, and the single index and the reflectance follow from the mean electronic permittivity. The principal indices are listed lowest first, and the birefringence is their spread.", "Tensors have x along a and y in the plane of a and b, and a Born tensor is that of the atom at its site's listed position, with a row for each direction of the field. An element's sites are numbered in the structure's order.", "The remaining notes are on the crystal's structure and ground state.", "The gap in r²SCAN is typically 20 to 30% too narrow, by our tests."], "caution": "Some of these results are doubtful; see the notes after them.", "structure": {"cell": {"a": 4.5, "b": 14.2, "c": 7.838}, "sites": [["Rb", "4a", 0, 0.1269, 0], ["Li", "4a", 0, 0.3961, 0.0558], ["B", "4a", 0, 0.1881, 0.5843], ["B", "4a", 0, 0.4845, 0.7778], ["H", "4a", 0, 0.102, 0.5759], ["H", "4a", 0, 0.2218, 0.4412], ["H", "4a", 0, 0.4306, 0.3028], ["H", "4a", 0, 0.4692, 0.6246], ["H", "8b", 0.2191, 0.2133, 0.6648], ["H", "8b", 0.2239, 0.4505, 0.839]], "relaxed_in": "r²SCAN", "starting_structure": "a calculated one from the Materials Cloud three-dimensional crystals database, as copied in the data set Massive Atomic Diversity"}, "values": {"electronic_permittivity": 2.42, "refractive_index": 1.55, "principal_refractive_indices": [1.541, 1.559, 1.563], "birefringence": 0.022, "reflectance_below_the_gap": 0.047, "electronic_polarisability_Å3_per_formula_unit": 9.59, "electronic_permittivity_tensor": [[2.44, 0, 0], [0, 2.37, 0], [0, 0, 2.43]], "born_charges_e": [{"site": "Rb", "mean": 1.22, "tensor": [[1.2, 0, 0], [0, 1.23, 0], [0, -0.01, 1.22]]}, {"site": "Li", "mean": 1.05, "tensor": [[1.15, 0, 0], [0, 0.96, -0.03], [0, 0.01, 1.05]]}, {"site": "B1", "mean": 0.12, "tensor": [[0.06, 0, 0], [0, 0.14, -0.07], [0, -0.01, 0.15]]}, {"site": "B2", "mean": 0.18, "tensor": [[0.14, 0, 0], [0, 0.21, 0.05], [0, 0.03, 0.18]]}, {"site": "H1", "mean": -0.34, "tensor": [[-0.26, 0, 0], [0, -0.61, -0.01], [0, -0.03, -0.16]]}, {"site": "H2", "mean": -0.31, "tensor": [[-0.19, 0, 0], [0, -0.27, 0.19], [0, 0.15, -0.48]]}, {"site": "H3", "mean": -0.33, "tensor": [[-0.17, 0, 0], [0, -0.57, 0.05], [0, 0.04, -0.27]]}, {"site": "H4", "mean": -0.34, "tensor": [[-0.16, 0, 0], [0, -0.22, -0.04], [0, -0.06, -0.64]]}, {"site": "H5", "mean": -0.33, "tensor": [[-0.51, -0.11, -0.18], [-0.08, -0.22, -0.02], [-0.15, -0.04, -0.25]]}, {"site": "H6", "mean": -0.29, "tensor": [[-0.38, 0.1, -0.1], [0.1, -0.21, 0.07], [-0.12, 0.07, -0.28]]}]}, "ground_state": {"method": "r²SCAN", "program": "dft", "energy_above_hull_meV_per_atom": 9, "magnetic_order": "none"}, "notes_on_the_results": {"notes": ["The structure's stability wasn't tested in HSE06. In r²SCAN a vibration at Γ is imaginary, at 70i cm⁻¹.", "The remaining notes are on the crystal's structure and ground state.", "The crystal lies 9 meV per atom above another structure of this formula, one built by analogy with a form of KLiB₂H₈, in space group Pnma."]}, "run_times": {"this_property": ["HSE06 single point (24 atoms, 12 k-points): 11 s on 16 vCPUs (AMD EPYC).", "HSE06 DFPT permittivity and Born charges with their ground state (24 atoms, 12 k-points, further k-points of its own for the field's response): 30 s on 16 vCPUs (AMD EPYC).", "Together these used 11 vCPU-minutes."]}}